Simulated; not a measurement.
{"material": "ZrO2 with Al on 9.38% of the cation sites and V on 9.38% of the cation sites, stress-free", "wanted": "its permittivity, stiffness and piezoelectric constants", "series": ["Fluorite oxides with 3 Al on cation sites and 3 V on cation sites, in a cell of 32 formula units, stress-free: the host changes", "ZrO2 with n Al on cation sites and n V on cation sites, in a cell of 32 formula units, stress-free: the number n changes", "ZrO2 with 3 X on cation sites and 3 V on cation sites, in a cell of 32 formula units, stress-free: the element X changes"], "method": "Plane-wave PAW DFT in our DFT code, at 0 K, in a neutral periodic cell of 32 formula units, Zr26Al3V3O64, with a smooth cutoff centred at 570 eV (510 in HSE06). Structures were searched with the learned potential PET-MAD, and relaxed on the forces of r²SCAN+rVV10. The cations are in one fixed quasi-random arrangement. The search for the tetragonal phase leans against forms in which Hf and Zr lose their eighth bond, so such a form can lie lower. The cell's edges are relaxed and its angles held, but for the monoclinic one. Values in r²SCAN, PBEsol, LDA and HSE06 are each relaxed again in that functional, on its own lattice. Gaps are between the last filled and the first empty level on four k-points that include Γ, after a search for lower electronic states. Optical permittivities and Born charges are by perturbation theory, on k-points that our DFT code refines. The ions' harmonic response, the stiffness and the Berry phases are by finite differences on the k-point (¼, ¼, ¼), and in HSE06 on those four points.", "definitions": "Permittivities are relative and at fixed strain, stiffnesses are at fixed field, and piezoelectric constants are the proper ones. All are those of one domain, with no part from moving walls, hopping defects or a change of phase. Axes 1, 2 and 3 are x, y and z, which lie along or near each cell's a, b and c. In the polar phase a is the long axis, and c points along the polarisation as counted from the fluorite structure. The tetragonal phase has a cell like the fluorite's, and its fourfold axis is that of its largest shift, which is usually a. d33f is along c, with the plane across it clamped. A mean is a third of the trace. The effective polar frequency is that at which one vibration with all the Born charges' strength would give the ions' part of the permittivity. The shifts are means along axis 3, for a field or a strain along it, and linearity is tested only there. Coordinations are Hoppe's effective ones.", "known_errors": ["Mean errors of r²SCAN+rVV10 against measurements at room temperature, with marks that were set beforehand: monoclinic and polar fluorites' static permittivity, 17% on 4 values (mark 25%); bulk yttria-stabilised zirconia's static permittivity, 21% on 4 values (mark 20%) and 44% on 1 change with doping, which misses; doped tetragonal and cubic films' static permittivity, 41% on 6 values (mark 25%), which misses; yttria-stabilised zirconia's optical permittivity, 9% on 1 value (mark 10%).", "For HfO2 and its alloys alone, the sizes were off by these amounts: static permittivity −31 to +145% (8 values).", "For ZrO2 and its alloys alone, the sizes were off by these amounts: static permittivity −11 to +27% (6 values); optical permittivity +9% (1 value).", "Laboratories differ by up to about half on these permittivities. Stiffnesses, piezoelectric constants, strained films and uncompensated vacancies weren't checked against measurements.", "Against denser k-meshes, in one or two doped cells, the semilocal permittivities, stiffnesses and e33 moved by 0.2% at most, and the shears' e by under 2%, but the one k-point splits tetragonal HfO2's two equal principal values by up to 6%.", "In 16 polar cells VASP, along our DFT code's patterns of shifts, differed on average by 2.9% in the ions' part of ε33, 3.7% in e33 and 0.6% in C33.", "In 3 doped hafnias, the standard deviation between two or three quasi-random arrangements was 0 to 2% in the monoclinic phase's mean static permittivity, 1 to 5% in the polar one's, 18 to 39% in the tetragonal one's and 7 to 43% in e33.", "In 5 doped zirconias, the standard deviation between two or three quasi-random arrangements was 0 to 1% in the monoclinic phase's mean static permittivity, 1 to 10% in the polar one's, 2 to 7% in the tetragonal one's and 3 to 32% in e33."], "doubts": ["Some of these results are doubtful; see the notes after them."], "phases": {"polar orthorhombic (Pca2₁)": {"mean_static_permittivity": {"r²SCAN+rVV10": 39.6, "r²SCAN": 36.3, "PBEsol": 34.2}, "static_permittivity_11_22_33": {"r²SCAN+rVV10": [35.6, 34.8, 48.5], "r²SCAN": [22.2, 39.0, 47.8], "PBEsol": [32.5, 31.9, 38.0]}, "mean_optical_permittivity": {"r²SCAN+rVV10": 5.18, "r²SCAN": 5.1, "PBEsol": 5.66}, "e33_C_per_m2": {"r²SCAN+rVV10": -1.01, "r²SCAN": -2.49, "PBEsol": -0.21}, "e31_C_per_m2": {"r²SCAN+rVV10": -2.87, "r²SCAN": -3.95, "PBEsol": -1.46}, "e32_C_per_m2": {"r²SCAN+rVV10": -2.54, "r²SCAN": -2.02, "PBEsol": -1.26}, "e15_C_per_m2": {"r²SCAN+rVV10": -0.91, "r²SCAN": -0.96, "PBEsol": -0.15}, "e24_C_per_m2": {"r²SCAN+rVV10": 1.17, "r²SCAN": 1.03, "PBEsol": 0.78}, "d33_pm_per_V": {"r²SCAN+rVV10": 2.2, "r²SCAN": -10.0, "PBEsol": 2.1}, "d31_pm_per_V": {"r²SCAN+rVV10": -10.5, "r²SCAN": -59.9, "PBEsol": -5.6}, "d32_pm_per_V": {"r²SCAN+rVV10": -6.0, "r²SCAN": 6.5, "PBEsol": -2.5}, "d15_pm_per_V": {"r²SCAN+rVV10": -24.5, "r²SCAN": -129.5, "PBEsol": -4.4}, "d24_pm_per_V": {"r²SCAN+rVV10": 19.5, "r²SCAN": 28.5, "PBEsol": 12.1}, "d33f_pm_per_V": {"r²SCAN+rVV10": -2.38, "r²SCAN": -11.95, "PBEsol": -0.43}, "C11_C22_C33_GPa": {"r²SCAN+rVV10": [227, 334, 358], "r²SCAN": [134, 329, 330], "PBEsol": [249, 328, 323]}, "C23_C13_C12_GPa": {"r²SCAN+rVV10": [137, 80, 95], "r²SCAN": [128, 45, 72], "PBEsol": [122, 74, 105]}, "C44_C55_C66_GPa": {"r²SCAN+rVV10": [66, 36, 71], "r²SCAN": [68, 12, 54], "PBEsol": [64, 46, 66]}, "Hill_bulk_and_shear_moduli_GPa": {"r²SCAN+rVV10": [165, 69], "r²SCAN": [113, 45], "PBEsol": [162, 71]}, "gap_eV": {"r²SCAN+rVV10": 2.18, "r²SCAN": 2.29, "PBEsol": 1.9}, "lattice_constants_A": {"r²SCAN+rVV10": [5.293, 5.0, 5.041], "r²SCAN": [5.344, 5.007, 5.059], "PBEsol": [5.273, 4.986, 5.038]}, "no_value": {"LDA": "It relaxed to a structure nearer to the tetragonal phase. It ended 0.37 Å rms from the pure tetragonal phase, with 4 atoms over 0.7 Å from its sites, and 21% of the way to the polar phase.", "HSE06": "It relaxed to a structure nearer to the Pbcn phase. It ended 0.30 Å rms from the pure Pbcn phase, with 0 atoms over 0.7 Å from its sites, and 42% of the way to the polar phase."}, "what_explains_them_in_r²SCAN+rVV10": {"volume_per_cation_site_A3": 33.35, "density_g_per_cm3": 5.648, "by_element": {"Al": {"coordination": 4.8, "bond_A": 1.902, "bader_charge_e": 2.59, "mean_born_charge_e": 3.38, "shift_against_O_pm_per_MV_per_cm": 1.35, "shift_against_O_pm_per_percent_of_strain": -0.99}, "Zr": {"coordination": 6.2, "bond_A": 2.122, "bader_charge_e": 2.68, "mean_born_charge_e": 5.42, "shift_against_O_pm_per_MV_per_cm": 2.65, "shift_against_O_pm_per_percent_of_strain": -0.81}, "V": {"coordination": 4.5, "bond_A": 1.807, "bader_charge_e": 2.36, "mean_born_charge_e": 5.52, "shift_against_O_pm_per_MV_per_cm": 4.11, "shift_against_O_pm_per_percent_of_strain": -0.72}, "O": {"coordination": 2.8, "bond_A": 2.049, "bader_charge_e": -1.32, "mean_born_charge_e": -2.62}}, "largest_shear_stress_that_the_held_shape_leaves_GPa": 1.0, "anions'_mean_polar_shift_A": 0.174, "effective_polar_frequency_per_cm": 239, "ions'_part_of_the_permittivity_33": {"linear": 43.2, "between fields of ±1 MV/cm": 68.9}, "with_the_ions_clamped": {"e33_C_per_m2": 0.48, "C33_GPa": 437}, "ions'_part_of_e33_C_per_m2": {"linear": -1.49, "between strains of ±0.5%": -1.49}}}, "tetragonal (P4₂/nmc)": {"mean_static_permittivity": {"r²SCAN+rVV10": 37.7, "r²SCAN": 34.5, "PBEsol": 39.1, "LDA": 37.7, "HSE06": 32.2}, "static_permittivity's_principal_values": {"r²SCAN+rVV10": [19.5, 41.1, 52.4], "r²SCAN": [19.7, 39.2, 44.5], "PBEsol": [20.8, 42.8, 53.7], "LDA": [20.8, 40.2, 52.3], "HSE06": [19.8, 35.9, 41.0]}, "mean_optical_permittivity": {"r²SCAN+rVV10": 5.14, "r²SCAN": 5.08, "PBEsol": 5.62, "LDA": 5.64, "HSE06": 4.68}, "gap_eV": {"r²SCAN+rVV10": 2.6, "r²SCAN": 2.55, "PBEsol": 2.28, "LDA": 2.26, "HSE06": 3.89}, "lattice_constants_A": {"r²SCAN+rVV10": [5.255, 5.02, 5.024], "r²SCAN": [5.306, 5.03, 5.037], "PBEsol": [5.236, 5.015, 5.013], "LDA": [5.172, 4.979, 4.978], "HSE06": [5.301, 5.017, 5.025]}, "share_of_Hf_and_Zr_with_eight_bonds_of_those_that_vacancies_allow": {"r²SCAN+rVV10": 0.46, "r²SCAN": 0.35, "PBEsol": 0.42, "LDA": 0.58, "HSE06": 0.31}, "no_value": {"r²SCAN+rVV10": "It's unstable against some strain, so nothing that rests on its stiffness is given."}, "what_explains_them_in_r²SCAN+rVV10": {"volume_per_cation_site_A3": 33.13, "density_g_per_cm3": 5.685, "by_element": {"Al": {"coordination": 4.5, "bond_A": 1.864, "bader_charge_e": 2.59, "mean_born_charge_e": 3.32, "shift_against_O_pm_per_MV_per_cm": 4.41}, "Zr": {"coordination": 6.3, "bond_A": 2.13, "bader_charge_e": 2.69, "mean_born_charge_e": 5.42, "shift_against_O_pm_per_MV_per_cm": 5.3}, "V": {"coordination": 4.4, "bond_A": 1.798, "bader_charge_e": 2.35, "mean_born_charge_e": 5.39, "shift_against_O_pm_per_MV_per_cm": 3.87}, "O": {"coordination": 2.8, "bond_A": 2.044, "bader_charge_e": -1.32, "mean_born_charge_e": -2.61}}, "largest_shear_stress_that_the_held_shape_leaves_GPa": 1.6, "anions'_mean_tetragonal_shift_along_a_b_c_A": [0.37, 0.06, 0.02], "effective_polar_frequency_per_cm": 245, "ions'_part_of_the_permittivity_33": {"linear": 46.6, "between fields of ±1 MV/cm": 117.5}}}, "monoclinic (P2₁/c)": {"mean_static_permittivity": {"r²SCAN+rVV10": 21.4, "r²SCAN": 21.6, "PBEsol": 22.2, "LDA": 21.5, "HSE06": 21.0}, "static_permittivity's_principal_values": {"r²SCAN+rVV10": [16.7, 22.7, 24.7], "r²SCAN": [17.0, 22.9, 24.9], "PBEsol": [17.6, 23.6, 25.6], "LDA": [16.9, 22.9, 24.6], "HSE06": [16.6, 22.2, 24.1]}, "mean_optical_permittivity": {"r²SCAN+rVV10": 4.99, "r²SCAN": 4.95, "PBEsol": 5.46, "LDA": 5.49, "HSE06": 4.56}, "Hill_bulk_and_shear_moduli_GPa": {"r²SCAN+rVV10": [190, 80]}, "gap_eV": {"r²SCAN+rVV10": 2.41, "r²SCAN": 2.43, "PBEsol": 2.07, "LDA": 2.01, "HSE06": 3.76}, "lattice_constants_A": {"r²SCAN+rVV10": [5.358, 5.091, 5.076], "r²SCAN": [5.375, 5.105, 5.088], "PBEsol": [5.336, 5.083, 5.085], "LDA": [5.28, 5.041, 5.052], "HSE06": [5.361, 5.096, 5.076]}, "what_explains_them_in_r²SCAN+rVV10": {"angles_deg": [90.0, 90.0, 97.8], "volume_per_cation_site_A3": 34.29, "density_g_per_cm3": 5.493, "by_element": {"Al": {"coordination": 5.1, "bond_A": 1.893, "bader_charge_e": 2.59, "mean_born_charge_e": 3.32, "shift_against_O_pm_per_MV_per_cm": 0.63}, "Zr": {"coordination": 6.3, "bond_A": 2.121, "bader_charge_e": 2.68, "mean_born_charge_e": 5.35, "shift_against_O_pm_per_MV_per_cm": 0.67}, "V": {"coordination": 4.4, "bond_A": 1.8, "bader_charge_e": 2.36, "mean_born_charge_e": 5.4, "shift_against_O_pm_per_MV_per_cm": 0.58}, "O": {"coordination": 2.9, "bond_A": 2.045, "bader_charge_e": -1.32, "mean_born_charge_e": -2.58}}, "largest_shear_stress_that_the_held_shape_leaves_GPa": 1.4, "effective_polar_frequency_per_cm": 340, "ions'_part_of_the_permittivity_33": {"linear": 17.6, "between fields of ±1 MV/cm": 17.6}}}}, "changes": {"from": "ZrO2, stress-free", "the polar phase's mean static permittivity": {"r²SCAN+rVV10": 14.6, "r²SCAN": 10.5, "PBEsol": 7.8, "methods_agree_on_the_sign": "yes"}, "the polar phase's e33, in C/m²": {"r²SCAN+rVV10": 0.65, "r²SCAN": -1.01, "PBEsol": 1.35, "methods_agree_on_the_sign": "no"}, "the polar phase's d33 with its plane clamped, in pm/V": {"r²SCAN+rVV10": 2.05, "r²SCAN": -8.05, "PBEsol": 3.86, "methods_agree_on_the_sign": "no"}, "the tetragonal phase's mean static permittivity": {"r²SCAN+rVV10": -11.0, "r²SCAN": -22.3, "PBEsol": -12.4, "LDA": -2.5, "HSE06": -20.1, "methods_agree_on_the_sign": "yes"}, "the monoclinic phase's mean static permittivity": {"r²SCAN+rVV10": 1.6, "r²SCAN": 1.5, "PBEsol": 1.6, "LDA": 2.0, "HSE06": 1.8, "methods_agree_on_the_sign": "yes"}}, "r²SCAN+rVV10_structure_of_the_polar_phase": {"cell_A": [[10.585, 0.0, 0.0], [0.0, 10.0, 0.0], [0.0, 0.0, 10.082]], "fractional_positions": {"Al": "0.9747 0.0036 0.0031; 0.5056 0.7392 0.7215; 0.4802 0.5044 0.4901", "Zr": "0.9864 0.9981 0.5042; 0.0062 0.7611 0.7553; 0.0104 0.7624 0.2499; 0.9794 0.4876 0.0062; 0.9963 0.5007 0.5027; 0.0071 0.2437 0.7552; 0.0184 0.2545 0.2560; 0.7611 0.9876 0.7499; 0.7677 0.9945 0.2441; 0.7300 0.7468 0.9982; 0.7308 0.7544 0.4993; 0.7597 0.4892 0.2645; 0.7333 0.2595 0.0045; 0.7394 0.2733 0.5097; 0.4857 0.9703 0.9790; 0.4893 0.9918 0.5090; 0.5132 0.7600 0.2517; 0.4771 0.4900 0.0035; 0.5116 0.2560 0.7483; 0.2608 0.9921 0.7544; 0.2608 0.0030 0.2401; 0.2318 0.7536 0.0096; 0.2357 0.7652 0.4986; 0.2683 0.4891 0.2619; 0.2278 0.2541 0.0008; 0.2493 0.2709 0.5142", "V": "0.7854 0.4963 0.7439; 0.5280 0.2322 0.2298; 0.2881 0.5148 0.7411", "O": "0.8412 0.8362 0.8599; 0.8885 0.8593 0.6200; 0.8594 0.8599 0.3708; 0.8986 0.8722 0.1147; 0.9393 0.5829 0.8230; 0.8193 0.5956 0.5953; 0.9254 0.5983 0.3381; 0.8170 0.5938 0.0870; 0.8396 0.3636 0.8706; 0.9078 0.3691 0.6276; 0.8694 0.3580 0.3800; 0.8849 0.3537 0.1298; 0.9268 0.0830 0.8452; 0.8315 0.1097 0.5983; 0.9223 0.0985 0.3365; 0.8217 0.0984 0.0797; 0.5869 0.8369 0.8555; 0.6385 0.8943 0.6153; 0.6107 0.9068 0.3661; 0.6412 0.8924 0.1098; 0.6951 0.5940 0.8376; 0.5658 0.6494 0.5764; 0.6819 0.6676 0.3215; 0.5672 0.6484 0.0809; 0.5792 0.3518 0.9066; 0.6757 0.3799 0.6765; 0.6245 0.4220 0.4189; 0.6331 0.3823 0.1464; 0.6657 0.1219 0.8551; 0.5824 0.1582 0.5787; 0.6751 0.1796 0.3170; 0.5622 0.1423 0.0940; 0.3403 0.8621 0.8819; 0.3936 0.8510 0.6327; 0.3612 0.8810 0.3772; 0.3919 0.8537 0.1227; 0.4360 0.6012 0.8175; 0.3196 0.5979 0.5884; 0.4277 0.6094 0.3447; 0.3182 0.5874 0.0851; 0.3346 0.3810 0.8706; 0.4191 0.3838 0.6280; 0.3664 0.3797 0.3949; 0.3962 0.3435 0.1385; 0.4263 0.0929 0.8258; 0.3329 0.1017 0.5835; 0.4380 0.1248 0.3214; 0.3224 0.0875 0.0668; 0.0899 0.8830 0.8959; 0.1372 0.8940 0.6323; 0.1086 0.8939 0.3819; 0.1504 0.8728 0.1436; 0.1903 0.6278 0.8208; 0.0716 0.6644 0.5799; 0.1768 0.6536 0.3350; 0.0671 0.6494 0.0785; 0.0803 0.3576 0.8996; 0.1687 0.4017 0.6555; 0.1181 0.3914 0.3898; 0.1387 0.3851 0.1369; 0.1774 0.1511 0.8286; 0.0797 0.1606 0.5798; 0.1871 0.1612 0.3354; 0.0727 0.1293 0.0914"}}, "notes_on_the_results": {"doubts": ["In r²SCAN+rVV10 and r²SCAN the polar cell lies 27 to 35% of the way from the pure phase to the tetragonal phase, so its piezoelectric constants can be far from an undistorted one's.", "The polar phase's softest strain has a modulus of 33 GPa in r²SCAN+rVV10, 8 GPa in r²SCAN and 42 GPa in PBEsol, so the constants d that involve it are uncertain.", "The polar phase's ions don't respond linearly to fields of ±1 MV/cm in r²SCAN+rVV10, so its linear values may hold only for much smaller ones.", "The methods disagree widely on the polar phase's e33, in C/m²: from -2.49 to -0.21.", "In every method the tetragonal cell has distorted with the cell's own period, and only 31 to 58% of the Hf and Zr that could have eight bonds keep them. That can halve its permittivity.", "In r²SCAN+rVV10 the tetragonal cell would deform if it were wholly free, so its permittivity is only that of a held cell. The other methods weren't tested for that.", "The tetragonal phase's ions don't respond linearly to fields of ±1 MV/cm in r²SCAN+rVV10, so its linear values may hold only for much smaller ones."]}, "run_times": ["one phase's search with PET-MAD, and its r²SCAN+rVV10 relaxations in our DFT code, 6 runs (96 atoms): 213 to 1,432 s each on 8 vCPUs (AMD EPYC, Intel Xeon).", "r²SCAN+rVV10 relaxations and responses to fields and strains, for 3 phases, in our DFT code (96 atoms): 3,770 s on 16 vCPUs (Intel Xeon).", "the phases relaxed again in r²SCAN, in our DFT code, with steps from PET-MAD (96 atoms): 480 s on 8 vCPUs (Intel Xeon).", "r²SCAN relaxations and responses to fields and strains, for 3 phases, in our DFT code (96 atoms): 1,520 s on 16 vCPUs (AMD EPYC).", "the phases relaxed again in PBEsol, in our DFT code, with steps from PET-MAD (96 atoms): 124 s on 8 vCPUs (AMD EPYC).", "PBEsol relaxations and responses to fields and strains, for 3 phases, in our DFT code (96 atoms): 1,180 s on 16 vCPUs (AMD EPYC).", "the phases relaxed again in LDA, in our DFT code, with steps from PET-MAD (96 atoms): 227 s on 8 vCPUs (AMD EPYC).", "LDA relaxations and responses to fields and strains, for 2 phases, in our DFT code (96 atoms): 483 s on 16 vCPUs (Intel Xeon).", "HSE06 relaxations and responses to fields and strains, for 3 phases, in our DFT code (96 atoms): 25,899 s on 16 vCPUs (Intel Xeon)."]}